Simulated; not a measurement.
{"title": "A matched pair for the selective deposition of Mo: Mo(MeCp)(CO)₂(NO), with no inhibitor, on H-terminated Si and on SiO₂", "precursor": "Mo(MeCp)(CO)₂(NO) [dicarbonyl(methylcyclopentadienyl)(nitrosyl)molybdenum]", "co-reactant": "H₂ [hydrogen]", "series": ["Selective deposition: Mo(MeCp)(CO)₂(NO) [dicarbonyl(methylcyclopentadienyl)(nitrosyl)molybdenum], with no inhibitor, on two surfaces. The first is each member in turn, and the second is amorphous SiO₂ with 4.1 OH per nm²", "Selective deposition: each precursor, with no inhibitor, on two surfaces. The first is Si(100)-(2×1), with one H on each dimer atom, and the second is amorphous SiO₂ with 4.1 OH per nm²"], "method": "Plane-wave PAW DFT, on periodic slabs. Learned potentials quenched any glass and proposed the poses and paths, and r²SCAN+rVV10 refined the lowest, so it gives the structures, bond lengths and charges. The other functionals' energies are single points on those structures, with hybrids only where the slab has a gap. A lower pose or path may exist, and only a few sorts of first reaction were searched.", "known_errors": "Such calculations failed our test of whether they predict a measured selectivity. A kinetic rule, which we fixed beforehand, turned their energies into a call of growth on one surface, on the other, or with no selectivity. It was right for 22 of 50 published cases (44%), where always saying “no selectivity” is right for 25. Of the 25 selective cases it got 6 and had 3 backwards, and it called 9 of the other 25 selective. Where all the functionals agreed it was right for 19 of 38. On 24 further cases it got 11, as does that same guess. This tests the slabs, the energies and that rule together, and says nothing of any one energy's accuracy. The simpler comparisons of rates that are given here weren't tested themselves, and neither they nor the methods' agreement should be read as a forecast of whether or where a film grows. Each surface is one small, ideal patch, which is taken to stay as it is. A rate is that of the most reactive site that was found, however scarce, so a face with few such sites can seem as reactive as one with many. Steps, grain boundaries, dirt, later reactions, the precursor's decomposition in the gas and the growth of nuclei are left out, so a ratio of first steps' rates isn't a film's selectivity. This method's transition states missed our check against measurements: r²SCAN+rVV10 put 18 of 19, mostly of small molecules on silicon and metals, lower against the gas than experiments do, and was off by 0.38 eV on average (76% of their mean size, or 3.7 decades in a rate at 250 °C), and rev-vdW-DF2 by 0.30 eV (59%). A second check judged r²SCAN+rVV10's mean errors by pass marks that we fixed beforehand. Its measurements are mostly of small molecules, and its desorptions mostly of weakly bound ones, near 200 K. The 55 free-energy barriers to desorption from metals were 22% off, mostly too high, which passes, but is no better than guessing one value for all (rev-vdW-DF2 was 30% off, mostly too low, and misses). Without Au and Ag r²SCAN+rVV10's error is 32%, which would miss. The 31 on bare oxides and graphite were 18% off, which passes (rev-vdW-DF2 was 29% off, and misses). The 20 prefactors of desorption were 1.5 decades off, mostly too high, which only just passes, but is no better than guessing one value for all. The 16 free-energy barriers to a first reaction on metals were 26% off, mostly too low, which misses (rev-vdW-DF2 was 26% off, mostly too low, and misses). The 14 free-energy barriers to a layer's decomposition on metals were 51% off, mostly too high, which misses, and is no better than guessing one value for all (rev-vdW-DF2 was 50% off, and misses). The worst was four times too high, in a perfect layer that left its fragments no free site, and 3 more layers gave no value. The 10 chances that a precursor reacts at a collision were 4.2 decades off, too high in 8, which misses, and is no better than guessing one value for all (rev-vdW-DF2 was 4.0 decades off, too high in 8, and misses). About half of those references are our estimates from the dose that saturates a face, whereas the calculation is for its best site. The 12 chances that H₂ or CH₄ reacts at a collision with a metal were 1.6 decades off, too high in 12, which passes (rev-vdW-DF2 was 1.0 decades off, too high in 10, and passes). The 43 full layers' densities were 27% off, which misses. On metals the outcome was right for 42 of 43 molecules that react on heating, and 18 of 27 that leave whole, which misses. Another 5 of its slowest cases hadn't ended. No rate was checked for a precursor of Mo, Ru or Hf, on a native oxide, or for any precursor on a layer. Our H-terminated Si(100) is taken to keep all its H, but a dimer's loss of H₂ costs only 2.2 eV on average in r²SCAN+rVV10. So a hot face has some bare dimers, whose reactions are left out, and can outweigh those that are given. The SiO₂ slab isn't in its lowest form. The values here count from the slab as it was prepared, unless they say otherwise.", "definitions": "Energies are electronic ones, in eV, with no zero-point term. A binding energy, a top and a reaction energy count from the surface and the molecule apart, and are negative where they lie lower. A reaction's top is its highest saddle, or what stands in for one, and its products may lie higher still. Its barrier is that top above the whole molecule's bound state, as it's given. No barrier was searched between that state and the gas or a path's start, so the desorption barrier is taken as the binding's size. A reaction's values are those of the site where its path was followed, and its product may lie lower at another. A table of the fastest reaction's rates takes each method's own fastest at each temperature. A star marks what is bound to the surface, and ·H a molecule or ligand that has taken up a hydrogen.", "rates": {"about": "Rates are by transition-state theory, from each named method's energies on r²SCAN+rVV10's structures, with a value for each temperature. The spread is the range of the methods' logarithms. rev-vdW-DF2 and optB88-vdW are close kin, so their agreement shows little. Gases are ideal, with their translation, rigid rotation, symmetry number and spin. Calculated vibrations are r²SCAN+rVV10's harmonic ones, of the whole molecule and of the surface's light atoms that it engages. A small imaginary one counts as real, and any under 50 cm⁻¹ is raised to that. Estimated vibrations come from a rule of ours, which turns a gas's rigid motions into soft vibrations and is fitted to calculated ones, so their prefactors are only typical ones. On 919 calculated states, most of them outside that fit, it misses the free energy's thermal part by 12% on average (about 13-fold in a rate at 280 °C), and by far more with bulky ligands, so it's shifted to match a like calculated state where there is one. Where H₂ meets a precursor's fragment, the estimate for a top or an added product is instead the median of the like calculated ones, which misses those by 7% on average. Every site is taken to cover 0.2 nm², to match the calculated one, to ignore its neighbours and to trap each molecule that strikes it while it's empty. Desorption follows from that by detailed balance. “At once” marks a constant over kT/h, about 10¹³ s⁻¹, where this theory fails and no spread is given. A reaction's rate is how fast an unreacted site is converted for good, if that were its only reaction. A product can fall back until its by-product leaves, or until a further step uses it up, which is assumed to take a second. Only the time that a site spends unreacted is counted, so a rate can exceed that step's. The rate includes the wait for a molecule, so it can't exceed the collisions, and methods that all reach that limit may still differ on the barrier. Tunnelling, other conformers and a weakly bound molecule's free gliding are left out, so the spread isn't the whole error. These are single steps on an ideal face, and not rates of growth.", "celsius": [150, 250, 350], "pressures_Pa": {"precursor": 10, "co-reactant": 100}}, "surfaces": {"H-terminated Si": {"is": "Si(100)-(2×1), with one H on each dimer atom", "note": "This is the flat monohydride, whereas a wafer that was last cleaned in HF is rougher and richer in H.", "slab's_band_edges_from_the_vacuum_eV": {"r²SCAN+rVV10": {"highest_filled": -5.24, "lowest_empty": -3.56}, "HSE06-D3(BJ)": {"highest_filled": -5.49, "lowest_empty": -3.37}}}, "SiO₂": {"is": "amorphous SiO₂ with 4.1 OH per nm²", "note": "This is one patch of 1.5 nm² of one glass, whose sites differ from each other and from other patches'. It has strained small rings, and hollows about 5 Å deep.", "slab's_band_edges_from_the_vacuum_eV": {"r²SCAN+rVV10": {"highest_filled": -8.15, "lowest_empty": -1.93}, "HSE06-D3(BJ)": {"highest_filled": -9.09, "lowest_empty": -1.75}}}}, "precursor_on_the_clean_surfaces": {"H-terminated Si": {"cell": "1.18 nm², 80 atoms before the gas, 2×2 k-points and 540 eV", "doubts": ["Some of these results are doubtful; see the notes after them."], "whole_molecule": {"held_by": "no bond or hydrogen bond, going by distances", "shortest_distances_Å": {"its Mo to the face's H": 3.08}, "binding_energy_eV": {"r²SCAN+rVV10": -0.57, "rev-vdW-DF2": -0.53, "optB88-vdW": -0.73, "HSE06-D3(BJ)": -0.7, "ωB97M-V": -0.71, "spread": "0.20 eV (35%)"}, "vibrations": "calculated", "desorption": {"log10_rate_constant_per_second": {"r²SCAN+rVV10": [12.2, "at once", "at once"], "rev-vdW-DF2": [12.7, "at once", "at once"], "optB88-vdW": [10.3, 11.7, 12.7], "HSE06-D3(BJ)": [10.7, 12.0, 12.9], "ωB97M-V": [10.5, 11.9, 12.8], "spread": [2.4, null, null]}}}, "fastest_reaction_by_r²SCAN+rVV10_at_250_C": {"equation": "Mo(MeCp)(CO)₂(NO) → Mo(MeCp)(CO)(NO)* + CO", "sort": "loss of its CO to the gas", "lengths_at_its_top_Å": {"Mo–C, parting": 2.36}, "barrier_eV": {"r²SCAN+rVV10": 1.48, "rev-vdW-DF2": 1.49, "optB88-vdW": 1.52, "HSE06-D3(BJ)": 1.5, "ωB97M-V": 1.53, "spread": "0.05 eV (3%)"}, "top_eV": {"r²SCAN+rVV10": 0.91, "rev-vdW-DF2": 0.96, "optB88-vdW": 0.79, "HSE06-D3(BJ)": 0.8, "ωB97M-V": 0.82, "spread": "0.17 eV (19%)"}, "reaction_energy_with_the_by_product_in_the_gas_eV": {"r²SCAN+rVV10": 0.42, "rev-vdW-DF2": 0.44, "optB88-vdW": 0.32, "HSE06-D3(BJ)": 0.13, "ωB97M-V": 0.01, "spread": "0.43 eV (102%)"}, "desorption_barrier_of_the_by_product_eV": {"r²SCAN+rVV10": 0.13, "rev-vdW-DF2": 0.12, "optB88-vdW": 0.17, "HSE06-D3(BJ)": 0.14, "ωB97M-V": 0.14, "spread": "0.05 eV (38%)"}, "vibrations": "calculated", "log10_prefactor_per_second_at_250_C": 12.7}, "log10_rate_of_the_fastest_reaction_per_site_per_second": {"r²SCAN+rVV10": [-12.7, -10.5, -9.0], "rev-vdW-DF2": [-13.3, -11.0, -9.4], "optB88-vdW": [-11.2, -9.3, -8.0], "HSE06-D3(BJ)": [-11.3, -9.4, -8.0], "ωB97M-V": [-11.6, -9.6, -8.2], "spread": [2.1, 1.7, 1.4]}, "other_reactions": [{"equation": "Si–H* + Mo(MeCp)(CO)₂(NO) → Si–Mo(CO)₂(NO)* + MeCpH", "r²SCAN+rVV10": {"top_eV": 1.55, "reaction_energy_with_the_by_product_in_the_gas_eV": 1.69}}, {"equation": "Mo(MeCp)(CO)₂(NO) → MoC₈H₇NO₃*, with new covalent bonds", "doubts": ["Some of these results are doubtful; see the notes after them."], "r²SCAN+rVV10": {"top_eV": 1.91}, "notes_on_the_results": {"doubts": ["A stretch of its way has no located saddle, and a higher one may lie there."]}}, {"equation": "Mo(MeCp)(CO)₂(NO) → Mo(CO)₂(NO)* + MeCp*, opening one of the face's Si–Si bonds", "doubts": ["Some of these results are doubtful; see the notes after them."], "r²SCAN+rVV10": {"top_eV": 2.22}, "notes_on_the_results": {"doubts": ["At 250 °C its product mostly falls back.", "Another proposed path, which might be lower, came to nothing in DFT."]}}], "notes_on_the_results": {"doubts": ["D3's coefficients for Mo switch near these structures, by a step of about 0.10 eV for each such atom, so HSE06-D3(BJ)'s values are less sure."]}}, "SiO₂": {"cell": "1.45 nm², 101 atoms before the gas, 1×1 k-points and 540 eV", "doubts": ["Some of these results are doubtful; see the notes after them."], "whole_molecule": {"held_by": "2 hydrogen bonds between its O and the face's H", "shortest_distances_Å": {"its O to the face's H": 1.76}, "its_most_stretched_bond": "N–O, by 3%", "bader_charge_of_the_bound_molecule_e": 0.03, "binding_energy_eV": {"r²SCAN+rVV10": -1.17, "rev-vdW-DF2": -1.04, "optB88-vdW": -1.4, "HSE06-D3(BJ)": -1.32, "ωB97M-V": -1.34, "spread": "0.36 eV (31%)"}, "vibrations": "calculated", "desorption": {"log10_prefactor_per_second_at_250_C": 19.3, "log10_rate_constant_per_second": {"r²SCAN+rVV10": [6.5, 9.0, 10.6], "rev-vdW-DF2": [8.1, 10.2, 11.7], "optB88-vdW": [3.7, 6.7, 8.7], "HSE06-D3(BJ)": [4.7, 7.5, 9.4], "ωB97M-V": [4.5, 7.3, 9.2], "spread": [4.4, 3.5, 3.0]}}}, "fastest_reaction_by_r²SCAN+rVV10_at_250_C": {"equation": "O–H* + Mo(MeCp)(CO)₂(NO) → O–Mo(CO)₂(NO)* + MeCpH", "sort": "exchange of its MeCp with the face's O–H", "lengths_at_its_top_Å": {"O–H, parting": 0.98, "H–C, forming": 1.93, "Mo–O, forming": 2.52}, "barrier_eV": {"r²SCAN+rVV10": 1.79, "rev-vdW-DF2": 1.82, "optB88-vdW": 1.83, "HSE06-D3(BJ)": 1.87, "ωB97M-V": 2.08, "spread": "0.29 eV (16%)"}, "top_eV": {"r²SCAN+rVV10": 0.62, "rev-vdW-DF2": 0.78, "optB88-vdW": 0.43, "HSE06-D3(BJ)": 0.54, "ωB97M-V": 0.74, "spread": "0.35 eV (56%)"}, "reaction_energy_with_the_by_product_in_the_gas_eV": {"r²SCAN+rVV10": 0.56, "rev-vdW-DF2": 0.67, "optB88-vdW": 0.36, "HSE06-D3(BJ)": 0.55, "ωB97M-V": 0.63, "spread": "0.31 eV (55%)"}, "desorption_barrier_of_the_by_product_eV": {"r²SCAN+rVV10": 1.0, "rev-vdW-DF2": 0.9, "optB88-vdW": 1.02, "HSE06-D3(BJ)": 0.94, "ωB97M-V": 1.04, "spread": "0.14 eV (14%)"}, "vibrations": "calculated", "log10_prefactor_per_second_at_250_C": 14.2}, "log10_rate_of_the_fastest_reaction_per_site_per_second": {"r²SCAN+rVV10": [-9.2, -7.7, -6.6], "rev-vdW-DF2": [-11.1, -9.2, -7.9], "optB88-vdW": [-7.5, -5.8, -5.0], "HSE06-D3(BJ)": [-8.4, -6.9, -6.0], "ωB97M-V": [-8.6, -7.2, -6.3], "spread": [3.6, 3.4, 2.9]}, "other_reactions": [{"equation": "Mo(MeCp)(CO)₂(NO) → Mo(MeCp)(CO)(NO)* + CO", "doubts": ["Some of these results are doubtful; see the notes after them."], "r²SCAN+rVV10": {"top_eV": 0.8, "reaction_energy_with_the_by_product_in_the_gas_eV": 0.7}, "notes_on_the_results": {"doubts": ["Another proposed path, which might be lower, came to nothing in DFT."]}}], "notes_on_the_results": {"doubts": ["D3's coefficients for Mo switch near these structures, by a step of about 0.09 eV for each such atom, so HSE06-D3(BJ)'s values are less sure."]}}}, "co_reactant_on_the_clean_surface": {"H-terminated Si": {"cell": "1.18 nm², 80 atoms before the gas, 2×2 k-points and 510 eV", "whole_molecule": {"held_by": "no bond or hydrogen bond, going by distances", "shortest_distances_Å": {"its H to the face's H": 2.64}, "binding_energy_eV": {"r²SCAN+rVV10": -0.04, "rev-vdW-DF2": -0.05, "optB88-vdW": -0.07, "HSE06-D3(BJ)": -0.08, "ωB97M-V": -0.08, "spread": "0.04 eV"}, "vibrations": "calculated", "desorption": {"log10_prefactor_per_second_at_250_C": 12.4, "log10_rate_constant_per_second": {"r²SCAN+rVV10": ["at once", 12.9, 12.8], "rev-vdW-DF2": [12.8, 12.8, 12.7], "optB88-vdW": [12.6, 12.6, 12.6], "HSE06-D3(BJ)": [12.5, 12.5, 12.4], "ωB97M-V": [12.5, 12.5, 12.5], "spread": [null, 0.4, 0.4]}}}, "fastest_reaction_by_r²SCAN+rVV10_at_250_C": {"equation": "H₂ → H* + H*, opening one of the face's Si–Si bonds", "sort": "scission of its H–H bond", "lengths_at_its_top_Å": {"H–H, parting": 0.88, "Si–Si, parting": 3.15, "H–Si, forming": 1.79}, "barrier_eV": {"r²SCAN+rVV10": 2.54, "rev-vdW-DF2": 2.47, "optB88-vdW": 2.51, "HSE06-D3(BJ)": 2.5, "ωB97M-V": 2.72, "spread": "0.25 eV (10%)"}, "top_eV": {"r²SCAN+rVV10": 2.5, "rev-vdW-DF2": 2.42, "optB88-vdW": 2.44, "HSE06-D3(BJ)": 2.42, "ωB97M-V": 2.64, "spread": "0.22 eV (9%)"}, "reaction_energy_eV": {"r²SCAN+rVV10": -0.21, "rev-vdW-DF2": -0.17, "optB88-vdW": -0.25, "HSE06-D3(BJ)": -0.23, "ωB97M-V": -0.33, "spread": "0.16 eV (76%)"}, "vibrations": "calculated", "log10_prefactor_per_second_at_250_C": 10.6}, "log10_rate_of_the_fastest_reaction_per_site_per_second": {"r²SCAN+rVV10": [-25.9, -20.1, -16.2], "rev-vdW-DF2": [-24.8, -19.3, -15.5], "optB88-vdW": [-25.2, -19.5, -15.7], "HSE06-D3(BJ)": [-24.8, -19.3, -15.5], "ωB97M-V": [-27.5, -21.5, -17.3], "spread": [2.7, 2.2, 1.8]}}}, "co_reactant_on_what_the_precursor_leaves_at_250_C": {"SiO₂": {"the_fragment": "It's the product of O–H* + Mo(MeCp)(CO)₂(NO) → O–Mo(CO)₂(NO)* + MeCpH. The fragment is taken as given. By r²SCAN+rVV10 at 250 °C and 10 Pa it forms at 10^-7.7 s⁻¹ for each site. An atom that is called the face's may be the fragment's.", "cell": "1.45 nm², 107 atoms before the gas, 1×1 k-points and 540 eV", "whole_molecule": {"held_by": "no bond or hydrogen bond, going by distances", "shortest_distances_Å": {"its H to the face's Mo": 2.08}, "its_most_stretched_bond": "H–H, by 4%", "bader_charge_of_the_bound_molecule_e": 0.01, "binding_energy_eV": {"r²SCAN+rVV10": -0.31, "rev-vdW-DF2": -0.26, "optB88-vdW": -0.26, "HSE06-D3(BJ)": -0.32, "ωB97M-V": -0.34, "spread": "0.08 eV (26%)"}, "vibrations": "calculated", "desorption": {"log10_prefactor_per_second_at_250_C": 14.9, "log10_rate_constant_per_second": {"r²SCAN+rVV10": [12.5, 12.9, "at once"], "rev-vdW-DF2": ["at once", "at once", "at once"], "optB88-vdW": ["at once", "at once", "at once"], "HSE06-D3(BJ)": [12.4, 12.9, "at once"], "ωB97M-V": [12.1, 12.6, 13.0]}}}, "fastest_reaction_by_r²SCAN+rVV10_at_250_C": {"equation": "Mo(CO)₂(NO)* + H₂ → Mo(CO)(NO)(H₂)* + CO", "doubts": ["Some of these results are doubtful; see the notes after them."], "sort": "displacement of the fragment's CO", "lengths_at_its_top_Å": {"Mo–C, parting": 3.67, "Mo–H, forming": 1.73}, "barrier_eV": {"r²SCAN+rVV10": 1.64, "rev-vdW-DF2": 1.67, "optB88-vdW": 1.64, "HSE06-D3(BJ)": 1.52, "ωB97M-V": 1.22, "spread": "0.45 eV (27%)"}, "top_eV": {"r²SCAN+rVV10": 1.33, "rev-vdW-DF2": 1.42, "optB88-vdW": 1.38, "HSE06-D3(BJ)": 1.2, "ωB97M-V": 0.88, "spread": "0.54 eV (41%)"}, "vibrations": "calculated", "log10_prefactor_per_second_at_250_C": 13.2, "notes_on_the_results": {"doubts": ["Its saddle is very loose, or another motion's."]}}, "other_reactions": [{"equation": "Mo(CO)₂(NO)* + H₂ → MoH(CO)₂(NO)* + H*, with that H on an atom that held the fragment", "r²SCAN+rVV10": {"top_eV": 0.67, "reaction_energy_eV": 0.55}, "notes_on_the_results": {"doubts": ["At 250 °C its product mostly falls back."]}}]}}, "comparison": {"about": "These are calculated steps on ideal slabs, and no forecast of whether or where a film grows, even where the methods agree. A rule that we built on such steps called 22 of 50 published cases of selective deposition rightly (44%), where always saying “no selectivity” gets 25. What follows comes from the same states as the rates above. The precursor's uptake is how often an empty site gains it for at least a second. Where the bound molecule stays that long, every collision is assumed to count, less any that a calculated saddle before that state turns back. Otherwise it's the collisions times the chance of its likeliest reaction that leaves its central atom there. It has a range where a product can fall back or carry that atom off, or where the whole molecule, if it ignored its neighbours, would fill most sites but leaves within a second, as the further step that uses that state up takes a second or no time. Where r²SCAN+rVV10 has a by-product leave within that second, its calculated exit is the further step, and gives no range.", "log10_of_the_precursor's_uptake_on_H-terminated Si_over_that_on_SiO₂": {"r²SCAN+rVV10": [-3.5, -2.8, -2.4], "rev-vdW-DF2": [-2.1, -1.7, -1.4], "optB88-vdW": ["-15.4 to -4.3", -3.5, -2.9], "HSE06-D3(BJ)": [-3.0, -2.5, -2.1], "ωB97M-V": [-3.2, -2.4, -1.9], "spread": [13.3, 1.8, 1.5]}, "at_250_C": "By r²SCAN+rVV10, on H-terminated Si the precursor is taken up by reacting (Mo(MeCp)(CO)₂(NO) → Mo(MeCp)(CO)(NO)* + CO), at under 10^-10 s⁻¹. On SiO₂ the precursor is taken up by reacting (O–H* + Mo(MeCp)(CO)₂(NO) → O–Mo(CO)₂(NO)* + MeCpH), at about 10^-8 s⁻¹. Its calculated uptake is at least tenfold faster on SiO₂ by all 5 methods. It's under 10^-4 s⁻¹ on both by all 5 methods."}, "run_times": {"about": "Measured hours of all the calculations that this pair draws on, most of which other records share. A card is a GPU.", "programs": ["dft", "dft", "PET-MAD-S 1.6.0", "dft-python", "simple-dftd3 1.7"], "r²SCAN+rVV10": {"core_hours": 727.24}, "rev-vdW-DF2": {"core_hours": 31.14}, "optB88-vdW": {"core_hours": 29.56}, "HSE06-D3(BJ)": {"core_hours": 150.11, "card_hours": 0.03}, "ωB97M-V": {"core_hours": 619.06, "card_hours": 0.07}, "searches, and other runs": {"core_hours": 302.67, "card_hours": 0.23}}}